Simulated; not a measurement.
{"formula": "SrZn2GeSi", "space_group": "I4mm", "property": "Bader charges", "method": {"name": "r²SCAN, with Bader's analysis of the density", "program": "our DFT code", "known_error": "In our tests on over 100 crystals, our DFT code's and VASP's mean charges of an element differed by 0.01 e in the median, and by about 0.3 e at most, in perchlorates, where our DFT code's match a calculation with all the electrons."}, "notes": ["A Bader charge is not an oxidation state: in a salt it's usually smaller, and in an alloy it also counts how the atoms share the space.", "Our own script averages the atoms' charges, and gives any maximum of the density on a bond between two like atoms of a non-metal or metalloid to those atoms.", "Electrons between the atoms, as in an electride, count as an atom's unless the density has a maximum there."], "structure": {"cell": {"a": 4.361, "c": 10.309}, "sites": [["Sr", "2a", 0, 0, 0], ["Zn", "4b", 0, 0.5, 0.2484], ["Ge", "2a", 0, 0, 0.3845], ["Si", "2a", 0, 0, 0.6229]], "relaxed_in": "r²SCAN", "starting_structure": "a calculated one from the Open Quantum Materials Database"}, "values": {"mean_charges_e": {"Sr": 1.38, "Zn": 0.09, "Ge": -0.89, "Si": -0.66}, "mean_basin_volumes_Å3": {"Sr": 18.5, "Zn": 16.5, "Ge": 24.2, "Si": 22.4}}, "ground_state": {"method": "r²SCAN", "program": "our DFT code", "energy_above_hull_meV_per_atom": 11, "magnetic_order": "none"}, "run_times": {"this_property": ["Our DFT code, r²SCAN single point with Bader charges (5 atoms, 864 k-points): 19 s on 4 vCPUs (AMD EPYC)."]}}